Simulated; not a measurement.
{"material": "amorphous Al₀.₈Ta₀.₂O₁.₇ on Ge", "family": "amorphous insulators on silicon, germanium and other cubic channels", "design": {"channel": "Ge", "host": "Al", "guest": "Ta", "share": 0.2, "nitrogen": 0}, "what": "one periodic stack of amorphous Al₀.₈Ta₀.₂O₁.₇ and Ge(001), with two interfaces", "formula": "Al40Ta10Ge88O101", "method": "A stack is periodic, with two abrupt interfaces on Ge(001), and has no native oxide, interlayer, hydrogen or fixed charge. The insulator has just enough extra anions to take the electrons of the faces' cut bonds. The insulator was melted and quenched between the faces by the learned potential PET-MAD, with every mass set to 25 u, under restraints that keep the channel whole, its back bonds free of anions, the anions apart and the film unpolarised. Then r²SCAN relaxed it for up to about eight steps at one k-point, with the channel's inner planes held, and lined up the two sides by the potentials at their atoms. The insulator's edges are medians over 6 cells of the glass alone, which PET-MAD quenched and r²SCAN relaxed. They are from PBE0 with 1/ε∞ of exact exchange, in one snapshot of PET-MAD's zero-point and 300 K vibrations. The channel's edges are HSE06's at r²SCAN's lattice, with the valence edge raised as spin–orbit coupling raises r²SCAN's. The code is our DFT code, but for the channel's lattice and spin–orbit shift and the glass's ε∞, which are VASP's.", "check_against_measurements": {"summary": "This method failed its check, against internal photoemission from one group on 12 channels and photoemission from seven groups on silicon. Between channels, a change in the insulator's conduction edge over the channel's valence edge was 0.68 eV off (root mean square), where 0.5 was allowed and predicting no change gives 0.70. A change of insulator was 0.69 eV off for electrons, against 0.64, and 0.87 for holes, against 0.92. Without silica, both were about twice as far off as predicting no change. Against internal photoemission, the conduction edges of insulators other than silica lay 0.5 eV too low on silicon, on average, and 0.5 eV too high on germanium. Barriers for holes were 0.7 eV too high on average, and Al₂O₃'s and HfO₂'s on silicon 0.9 to 2.3 eV too high. Nine of the alloy channels weren't compared, SiGe among them. The channel's gap, which the barrier for electrons subtracts, is unchecked, as are the density, the permittivity and the bonds.", "properties": {}}, "caveats": ["The potential feels no long-range field, and it sets where the ions near the interface end up, and so the interface's dipole. Melting eight pairs again in r²SCAN moved their mean barriers by up to 0.7 eV, and the standard errors leave that out.", "A stack has a gap if r²SCAN gives it over 0.3 eV at its one k-point. The others are averaged in, and the mean is unsound if they are the majority.", "By our own rule, a cell is partly crystallised if its cations' strongest Bragg peak is over half a perfect crystal's. Glassy ones have 0.15 to 0.4 of it, and some lie between.", "The hybrid's gaps of these glasses can miss those of real films by about 2 eV either way. Silica's is 9.9 eV against a measured 8.9 (Afanas'ev and Stesmans, 2000)."], "against_photoemission": "This very pair wasn't compared. In the check's Al₂O₃ on Ge, the insulator's conduction edge over the channel's valence edge is 0.58 eV above one group's measured value, and the barrier for holes is 0.48 eV above what follows from that group's gap of the insulator. This design may miss by another amount.", "this_stack": {"electron_barrier_ev": 2.23, "hole_barrier_ev": 4.256, "r2scan_gap_at_one_k_point_ev": 0.66}, "mean_of_all_stacks": {"electron_barrier_ev": 2.494, "hole_barrier_ev": 3.984, "percent_with_a_gap": 100.0}, "partly_crystallised": false, "strongest_bragg_peak_of_the_cations": 0.19, "mean_atom_of_the_channel_faces": {"bonds_to_insulator_anions": 2.125, "bonds_to_insulator_cations": 0.188, "bonds_along_the_face": 0.0, "share_with_under_four_bonds": 0.0}, "largest_force_left_ev_angstrom": 0.101, "quench_ps": 14.1, "structure_from_learned_potential": {"lattice_angstrom": [[11.361, 0.0, 0.0], [0.0, 11.361, 0.0], [0.0, 0.0, 30.974]], "sites_fractional": [["Ge", 0.9884, 0.9847, 0.4618], ["Ge", 0.2683, 0.2732, 0.4566], ["Ge", 0.9647, 0.4963, 0.4622], ["Ge", 0.2824, 0.7565, 0.4679], ["Ge", 0.5002, 0.9587, 0.4819], ["Ge", 0.7653, 0.2695, 0.4626], ["Ge", 0.4929, 0.4934, 0.4449], ["Ge", 0.783, 0.7758, 0.4564], ["Ge", 0.1212, 0.3904, 0.417], ["Ge", 0.3886, 0.1103, 0.4196], ["Ge", 0.1349, 0.8689, 0.4195], ["Ge", 0.3733, 0.6386, 0.4095], ["Ge", 0.6321, 0.3659, 0.4092], ["Ge", 0.8774, 0.1291, 0.4164], ["Ge", 0.624, 0.8852, 0.4185], ["Ge", 0.876, 0.63, 0.4093], ["Ge", 0.0035, 0.2545, 0.3697], ["Ge", 0.2516, 0.0023, 0.3705], ["Ge", 0.0085, 0.7536, 0.3682], ["Ge", 0.248, 0.5046, 0.3674], ["Ge", 0.495, 0.2429, 0.3677], ["Ge", 0.7503, 0.0051, 0.3697], ["Ge", 0.5076, 0.7591, 0.3677], ["Ge", 0.7505, 0.5017, 0.3659], ["Ge", 0.125, 0.125, 0.3209], ["Ge", 0.375, 0.375, 0.3209], ["Ge", 0.125, 0.625, 0.3209], ["Ge", 0.375, 0.875, 0.3209], ["Ge", 0.625, 0.125, 0.3209], ["Ge", 0.875, 0.375, 0.3209], ["Ge", 0.625, 0.625, 0.3209], ["Ge", 0.875, 0.875, 0.3209], ["Ge", 0.0, 0.0, 0.2751], ["Ge", 0.25, 0.25, 0.2751], ["Ge", 0.0, 0.5, 0.2751], ["Ge", 0.25, 0.75, 0.2751], ["Ge", 0.5, 0.0, 0.2751], ["Ge", 0.75, 0.25, 0.2751], ["Ge", 0.5, 0.5, 0.2751], ["Ge", 0.75, 0.75, 0.2751], ["Ge", 0.125, 0.375, 0.2292], ["Ge", 0.375, 0.125, 0.2292], ["Ge", 0.125, 0.875, 0.2292], ["Ge", 0.375, 0.625, 0.2292], ["Ge", 0.625, 0.375, 0.2292], ["Ge", 0.875, 0.125, 0.2292], ["Ge", 0.625, 0.875, 0.2292], ["Ge", 0.875, 0.625, 0.2292], ["Ge", 0.0, 0.25, 0.1834], ["Ge", 0.25, 0.0, 0.1834], ["Ge", 0.0, 0.75, 0.1834], ["Ge", 0.25, 0.5, 0.1834], ["Ge", 0.5, 0.25, 0.1834], ["Ge", 0.75, 0.0, 0.1834], ["Ge", 0.5, 0.75, 0.1834], ["Ge", 0.75, 0.5, 0.1834], ["Ge", 0.125, 0.125, 0.1375], ["Ge", 0.375, 0.375, 0.1375], ["Ge", 0.125, 0.625, 0.1375], ["Ge", 0.375, 0.875, 0.1375], ["Ge", 0.625, 0.125, 0.1375], ["Ge", 0.875, 0.375, 0.1375], ["Ge", 0.625, 0.625, 0.1375], ["Ge", 0.875, 0.875, 0.1375], ["Ge", 0.0047, 0.999, 0.0914], ["Ge", 0.2577, 0.2436, 0.0888], ["Ge", 0.0084, 0.4976, 0.0899], ["Ge", 0.2502, 0.7457, 0.0889], ["Ge", 0.5064, 0.9923, 0.0923], ["Ge", 0.7546, 0.2462, 0.0938], ["Ge", 0.4949, 0.5073, 0.0906], ["Ge", 0.7613, 0.7426, 0.0906], ["Ge", 0.143, 0.3816, 0.0433], ["Ge", 0.3973, 0.1199, 0.0444], ["Ge", 0.1285, 0.8771, 0.0436], ["Ge", 0.3679, 0.6204, 0.0389], ["Ge", 0.6308, 0.3765, 0.0526], ["Ge", 0.8888, 0.134, 0.048], ["Ge", 0.6286, 0.8624, 0.0484], ["Ge", 0.9043, 0.638, 0.0418], ["Ge", 0.0067, 0.2653, 0.9984], ["Ge", 0.2667, 0.9973, 0.0002], ["Ge", 0.0346, 0.7543, 0.9843], ["Ge", 0.2767, 0.468, 0.9834], ["Ge", 0.5064, 0.2694, 0.0019], ["Ge", 0.748, 0.0084, 0.0126], ["Ge", 0.4976, 0.7557, 0.9962], ["Ge", 0.7808, 0.4832, 0.013], ["O", 0.3769, 0.3499, 0.9874], ["O", 0.7796, 0.3176, 0.6322], ["Al", 0.7897, 0.6838, 0.6974], ["Al", 0.4502, 0.4274, 0.5237], ["Al", 0.2488, 0.7636, 0.7284], ["O", 0.3789, 0.3841, 0.4746], ["O", 0.3843, 0.0422, 0.6501], ["Al", 0.4583, 0.3774, 0.6044], ["O", 0.6066, 0.1286, 0.5938], ["Al", 0.7115, 0.1772, 0.6307], ["Ta", 0.811, 0.8779, 0.9213], ["O", 0.5287, 0.3653, 0.8068], ["O", 0.8861, 0.8495, 0.864], ["O", 0.8051, 0.4746, 0.5647], ["Al", 0.0128, 0.7298, 0.8752], ["O", 0.2336, 0.9579, 0.9428], ["O", 0.6411, 0.8911, 0.7708], ["O", 0.174, 0.7202, 0.9614], ["O", 0.986, 0.2355, 0.7728], ["Al", 0.6772, 0.1649, 0.9292], ["O", 0.6462, 0.697, 0.7236], ["Al", 0.0538, 0.9099, 0.7699], ["Al", 0.8852, 0.3679, 0.5926], ["Ta", 0.0785, 0.1748, 0.7234], ["O", 0.1684, 0.3627, 0.8408], ["O", 0.5381, 0.6672, 0.9496], ["Al", 0.9089, 0.1421, 0.9088], ["O", 0.5646, 0.2781, 0.9473], ["Ta", 0.5776, 0.7954, 0.5737], ["O", 0.8434, 0.8193, 0.6752], ["O", 0.707, 0.2187, 0.5109], ["O", 0.0789, 0.5137, 0.7661], ["O", 0.8353, 0.9042, 0.9815], ["O", 0.9717, 0.1819, 0.6807], ["O", 0.7399, 0.4909, 0.7977], ["O", 0.5845, 0.9, 0.6184], ["O", 0.3396, 0.4581, 0.7686], ["O", 0.7145, 0.7186, 0.8205], ["O", 0.1082, 0.9994, 0.8082], ["O", 0.7095, 0.4939, 0.9604], ["O", 0.2683, 0.662, 0.5122], ["Al", 0.9648, 0.7838, 0.6387], ["O", 0.6163, 0.9119, 0.9085], ["Al", 0.4003, 0.6009, 0.7562], ["O", 0.9075, 0.8632, 0.7767], ["O", 0.0352, 0.0107, 0.7267], ["O", 0.937, 0.7133, 0.5893], ["Al", 0.6463, 0.1381, 0.8275], ["O", 0.4335, 0.7233, 0.5788], ["O", 0.7819, 0.0377, 0.7221], ["Al", 0.2896, 0.1619, 0.6384], ["O", 0.5476, 0.9461, 0.7009], ["O", 0.7407, 0.0196, 0.831], ["Ta", 0.8981, 0.0026, 0.6782], ["O", 0.9637, 0.2545, 0.5647], ["O", 0.2398, 0.8681, 0.6904], ["Ta", 0.7781, 0.8691, 0.8117], ["Ta", 0.224, 0.4805, 0.8873], ["Al", 0.9984, 0.6508, 0.7719], ["O", 0.3848, 0.4855, 0.5709], ["O", 0.1701, 0.4173, 0.9406], ["O", 0.6622, 0.1105, 0.9834], ["O", 0.3642, 0.8813, 0.4858], ["O", 0.961, 0.7649, 0.9324], ["Al", 0.8918, 0.2382, 0.8174], ["O", 0.4264, 0.091, 0.9285], ["O", 0.6569, 0.3667, 0.7189], ["O", 0.1931, 0.1506, 0.5943], ["Al", 0.5477, 0.8161, 0.7334], ["O", 0.9715, 0.5777, 0.511], ["O", 0.8545, 0.6451, 0.7481], ["Al", 0.5377, 0.0228, 0.6478], ["O", 0.3673, 0.7799, 0.8992], ["O", 0.4327, 0.8818, 0.9721], ["Al", 0.1295, 0.0916, 0.9371], ["Al", 0.2071, 0.4676, 0.7331], ["O", 0.0438, 0.0467, 0.5132], ["Al", 0.5011, 0.506, 0.8329], ["Al", 0.2504, 0.2319, 0.8549], ["Al", 0.5146, 0.2875, 0.6839], ["O", 0.7791, 0.5582, 0.6666], ["O", 0.8914, 0.3892, 0.9823], ["O", 0.7828, 0.0506, 0.9159], ["Al", 0.3184, 0.6308, 0.5644], ["O", 0.1683, 0.3155, 0.7492], ["O", 0.1658, 0.121, 0.991], ["Al", 0.0721, 0.0059, 0.8617], ["O", 0.8833, 0.8803, 0.4801], ["Al", 0.667, 0.3646, 0.7763], ["Al", 0.7073, 0.4282, 0.6674], ["Al", 0.6936, 0.6291, 0.7748], ["Al", 0.636, 0.0282, 0.739], ["O", 0.387, 0.2798, 0.6387], ["Al", 0.8567, 0.5168, 0.8367], ["O", 0.1911, 0.2552, 0.509], ["O", 0.1792, 0.4436, 0.6775], ["O", 0.1796, 0.119, 0.8823], ["O", 0.3398, 0.1969, 0.8101], ["O", 0.2069, 0.6178, 0.6021], ["Ta", 0.0949, 0.1732, 0.547], ["O", 0.9536, 0.6414, 0.8286], ["O", 0.3355, 0.5441, 0.9336], ["O", 0.5877, 0.8767, 0.5214], ["O", 0.4292, 0.9815, 0.8486], ["O", 0.5609, 0.4059, 0.6462], ["O", 0.0153, 0.2164, 0.9434], ["O", 0.9502, 0.1419, 0.8543], ["O", 0.8064, 0.5132, 0.8902], ["Ta", 0.8436, 0.6275, 0.5503], ["O", 0.5896, 0.1802, 0.8775], ["O", 0.5649, 0.5635, 0.8805], ["O", 0.8135, 0.0654, 0.6333], ["Al", 0.4074, 0.055, 0.7987], ["O", 0.0112, 0.9289, 0.6417], ["O", 0.6989, 0.6903, 0.5818], ["Ta", 0.1057, 0.5464, 0.64], ["O", 0.1121, 0.7646, 0.7608], ["O", 0.3606, 0.5521, 0.8544], ["O", 0.0023, 0.4482, 0.6129], ["O", 0.7411, 0.2474, 0.8039], ["O", 0.2712, 0.6118, 0.7223], ["O", 0.9386, 0.3874, 0.8276], ["O", 0.1207, 0.6034, 0.8824], ["O", 0.0342, 0.6707, 0.6694], ["O", 0.4086, 0.7576, 0.7477], ["Al", 0.5828, 0.1775, 0.5409], ["O", 0.2166, 0.1335, 0.6888], ["Ta", 0.4588, 0.9386, 0.9076], ["Al", 0.4345, 0.6353, 0.9053], ["O", 0.8752, 0.374, 0.4774], ["Al", 0.398, 0.3138, 0.7769], ["O", 0.349, 0.3135, 0.8874], ["O", 0.0047, 0.0101, 0.9161], ["O", 0.6037, 0.157, 0.6737], ["O", 0.7418, 0.7331, 0.9222], ["O", 0.4293, 0.2625, 0.7272], ["Al", 0.6726, 0.6001, 0.9197], ["Al", 0.8161, 0.4056, 0.9309], ["O", 0.4882, 0.0915, 0.5099], ["O", 0.536, 0.5315, 0.4977], ["O", 0.3442, 0.9983, 0.7537], ["O", 0.7977, 0.2629, 0.914], ["Al", 0.4627, 0.2293, 0.9077], ["O", 0.5335, 0.5891, 0.7855], ["O", 0.1236, 0.843, 0.8747], ["Al", 0.308, 0.9992, 0.6999], ["Al", 0.2206, 0.8135, 0.9186], ["Al", 0.0696, 0.3724, 0.7934], ["O", 0.5562, 0.1058, 0.7821], ["O", 0.7572, 0.6864, 0.5015], ["O", 0.5087, 0.3129, 0.5546]]}, "structure_after_r2scan": {"lattice_angstrom": [[11.361, 0.0, 0.0], [0.0, 11.361, 0.0], [0.0, 0.0, 30.974]], "sites_fractional": [["Ge", 0.9849, 0.9771, 0.4601], ["Ge", 0.2641, 0.2662, 0.4535], ["Ge", 0.9616, 0.4882, 0.4612], ["Ge", 0.2793, 0.7503, 0.4658], ["Ge", 0.4978, 0.9476, 0.481], ["Ge", 0.7606, 0.2609, 0.4629], ["Ge", 0.4913, 0.4864, 0.4442], ["Ge", 0.7812, 0.768, 0.4551], ["Ge", 0.1186, 0.3868, 0.4165], ["Ge", 0.3881, 0.1058, 0.4189], ["Ge", 0.1335, 0.8659, 0.4187], ["Ge", 0.3729, 0.6321, 0.4089], ["Ge", 0.6297, 0.3597, 0.4093], ["Ge", 0.8754, 0.1242, 0.4166], ["Ge", 0.6229, 0.8781, 0.4186], ["Ge", 0.8752, 0.6243, 0.4088], ["Ge", 0.0005, 0.2517, 0.3691], ["Ge", 0.2507, 0.0015, 0.3695], ["Ge", 0.0066, 0.7511, 0.3674], ["Ge", 0.2454, 0.501, 0.3666], ["Ge", 0.4911, 0.2402, 0.3669], ["Ge", 0.7482, 0.0015, 0.3693], ["Ge", 0.5056, 0.7556, 0.367], ["Ge", 0.7473, 0.4979, 0.3656], ["Ge", 0.125, 0.125, 0.3209], ["Ge", 0.375, 0.375, 0.3209], ["Ge", 0.125, 0.625, 0.3209], ["Ge", 0.375, 0.875, 0.3209], ["Ge", 0.625, 0.125, 0.3209], ["Ge", 0.875, 0.375, 0.3209], ["Ge", 0.625, 0.625, 0.3209], ["Ge", 0.875, 0.875, 0.3209], ["Ge", 0.0, 0.0, 0.2751], ["Ge", 0.25, 0.25, 0.2751], ["Ge", 0.0, 0.5, 0.2751], ["Ge", 0.25, 0.75, 0.2751], ["Ge", 0.5, 0.0, 0.2751], ["Ge", 0.75, 0.25, 0.2751], ["Ge", 0.5, 0.5, 0.2751], ["Ge", 0.75, 0.75, 0.2751], ["Ge", 0.125, 0.375, 0.2292], ["Ge", 0.375, 0.125, 0.2292], ["Ge", 0.125, 0.875, 0.2292], ["Ge", 0.375, 0.625, 0.2292], ["Ge", 0.625, 0.375, 0.2292], ["Ge", 0.875, 0.125, 0.2292], ["Ge", 0.625, 0.875, 0.2292], ["Ge", 0.875, 0.625, 0.2292], ["Ge", 0.0, 0.25, 0.1834], ["Ge", 0.25, 0.0, 0.1834], ["Ge", 0.0, 0.75, 0.1834], ["Ge", 0.25, 0.5, 0.1834], ["Ge", 0.5, 0.25, 0.1834], ["Ge", 0.75, 0.0, 0.1834], ["Ge", 0.5, 0.75, 0.1834], ["Ge", 0.75, 0.5, 0.1834], ["Ge", 0.125, 0.125, 0.1375], ["Ge", 0.375, 0.375, 0.1375], ["Ge", 0.125, 0.625, 0.1375], ["Ge", 0.375, 0.875, 0.1375], ["Ge", 0.625, 0.125, 0.1375], ["Ge", 0.875, 0.375, 0.1375], ["Ge", 0.625, 0.625, 0.1375], ["Ge", 0.875, 0.875, 0.1375], ["Ge", 0.0034, 0.9996, 0.0911], ["Ge", 0.2542, 0.2449, 0.0886], ["Ge", 0.006, 0.4985, 0.0895], ["Ge", 0.2478, 0.7452, 0.0887], ["Ge", 0.5029, 0.9941, 0.0919], ["Ge", 0.7534, 0.2464, 0.0936], ["Ge", 0.4938, 0.5077, 0.0904], ["Ge", 0.7576, 0.7457, 0.0904], ["Ge", 0.1348, 0.3784, 0.0419], ["Ge", 0.39, 0.1192, 0.0431], ["Ge", 0.1236, 0.8747, 0.0429], ["Ge", 0.3636, 0.6198, 0.0378], ["Ge", 0.6254, 0.3732, 0.0516], ["Ge", 0.8833, 0.1311, 0.0468], ["Ge", 0.6223, 0.8625, 0.0471], ["Ge", 0.8965, 0.6364, 0.0407], ["Ge", 0.9961, 0.2644, 0.9975], ["Ge", 0.256, 0.9981, 0.9995], ["Ge", 0.0233, 0.7538, 0.9839], ["Ge", 0.2676, 0.4676, 0.9845], ["Ge", 0.4972, 0.2702, 0.0013], ["Ge", 0.7407, 0.008, 0.0118], ["Ge", 0.4874, 0.7588, 0.9953], ["Ge", 0.7731, 0.4817, 0.0123], ["O", 0.3675, 0.3477, 0.9864], ["O", 0.7689, 0.3128, 0.6318], ["Al", 0.7754, 0.6806, 0.6967], ["Al", 0.4438, 0.4165, 0.522], ["Al", 0.2351, 0.7602, 0.7262], ["O", 0.3761, 0.3744, 0.4725], ["O", 0.3725, 0.0383, 0.6477], ["Al", 0.4481, 0.3695, 0.6027], ["O", 0.5938, 0.1222, 0.5963], ["Al", 0.701, 0.1732, 0.6325], ["Ta", 0.802, 0.8779, 0.9198], ["O", 0.5148, 0.364, 0.8059], ["O", 0.8753, 0.8496, 0.8617], ["O", 0.7928, 0.464, 0.5624], ["Al", 0.9998, 0.7275, 0.8738], ["O", 0.2185, 0.955, 0.9421], ["O", 0.6291, 0.8925, 0.7677], ["O", 0.1615, 0.7183, 0.9607], ["O", 0.9749, 0.2313, 0.7718], ["Al", 0.6659, 0.1635, 0.9279], ["O", 0.6318, 0.6945, 0.7226], ["Al", 0.041, 0.9068, 0.7683], ["Al", 0.8739, 0.3588, 0.5907], ["Ta", 0.0689, 0.1723, 0.7223], ["O", 0.1546, 0.3597, 0.8402], ["O", 0.5274, 0.668, 0.9488], ["Al", 0.8967, 0.1414, 0.9075], ["O", 0.5534, 0.2755, 0.9463], ["Ta", 0.5697, 0.7826, 0.5728], ["O", 0.8316, 0.8141, 0.6741], ["O", 0.7021, 0.2107, 0.5119], ["O", 0.0652, 0.5107, 0.7645], ["O", 0.8255, 0.9023, 0.9799], ["O", 0.9616, 0.1815, 0.6801], ["O", 0.7248, 0.4896, 0.797], ["O", 0.5714, 0.893, 0.6157], ["O", 0.3237, 0.4582, 0.769], ["O", 0.6997, 0.7198, 0.8188], ["O", 0.0944, 0.9967, 0.8067], ["O", 0.7006, 0.4959, 0.9598], ["O", 0.2614, 0.6564, 0.5104], ["Al", 0.9527, 0.7762, 0.638], ["O", 0.6014, 0.9128, 0.9079], ["Al", 0.3853, 0.6, 0.756], ["O", 0.8941, 0.863, 0.7742], ["O", 0.0235, 0.0076, 0.725], ["O", 0.934, 0.6979, 0.5896], ["Al", 0.6317, 0.1359, 0.8256], ["O", 0.4272, 0.7075, 0.5779], ["O", 0.7695, 0.0333, 0.7193], ["Al", 0.2775, 0.1575, 0.6361], ["O", 0.5331, 0.9416, 0.6979], ["O", 0.7254, 0.0172, 0.8297], ["Ta", 0.8885, 0.9987, 0.6768], ["O", 0.9557, 0.2498, 0.5623], ["O", 0.2276, 0.8649, 0.6882], ["Ta", 0.7641, 0.8689, 0.8092], ["Ta", 0.2107, 0.4776, 0.8875], ["Al", 0.9851, 0.6473, 0.7703], ["O", 0.3734, 0.4738, 0.5685], ["O", 0.1591, 0.4175, 0.9409], ["O", 0.6553, 0.1094, 0.9821], ["O", 0.3585, 0.8766, 0.4838], ["O", 0.9498, 0.7636, 0.9313], ["Al", 0.8785, 0.2358, 0.8158], ["O", 0.4116, 0.0902, 0.9272], ["O", 0.6448, 0.3644, 0.718], ["O", 0.1838, 0.1457, 0.5916], ["Al", 0.5339, 0.8148, 0.7318], ["O", 0.967, 0.566, 0.5111], ["O", 0.8407, 0.6421, 0.7471], ["Al", 0.5258, 0.0184, 0.6439], ["O", 0.354, 0.7778, 0.899], ["O", 0.4195, 0.8843, 0.9715], ["Al", 0.1174, 0.089, 0.9359], ["Al", 0.1936, 0.4658, 0.7316], ["O", 0.0392, 0.0392, 0.5113], ["Al", 0.4872, 0.5045, 0.8326], ["Al", 0.2375, 0.2292, 0.8538], ["Al", 0.5029, 0.2843, 0.6833], ["O", 0.7654, 0.5557, 0.6657], ["O", 0.8813, 0.3869, 0.9812], ["O", 0.771, 0.0492, 0.914], ["Al", 0.309, 0.6201, 0.5623], ["O", 0.1568, 0.3134, 0.748], ["O", 0.1588, 0.1229, 0.989], ["Al", 0.0586, 0.0023, 0.8603], ["O", 0.88, 0.8731, 0.4787], ["Al", 0.653, 0.363, 0.7753], ["Al", 0.6958, 0.4247, 0.6663], ["Al", 0.6781, 0.6276, 0.774], ["Al", 0.6209, 0.0296, 0.7344], ["O", 0.3765, 0.2741, 0.6377], ["Al", 0.8435, 0.5147, 0.8354], ["O", 0.1844, 0.2494, 0.5057], ["O", 0.1639, 0.4423, 0.676], ["O", 0.1665, 0.1156, 0.8809], ["O", 0.3264, 0.1953, 0.8086], ["O", 0.1968, 0.6076, 0.5999], ["Ta", 0.0872, 0.1689, 0.5439], ["O", 0.9403, 0.6395, 0.8271], ["O", 0.3245, 0.5415, 0.9336], ["O", 0.5807, 0.8571, 0.5196], ["O", 0.4167, 0.9806, 0.8468], ["O", 0.551, 0.3989, 0.6445], ["O", 0.0034, 0.2135, 0.9425], ["O", 0.9367, 0.14, 0.8529], ["O", 0.7946, 0.511, 0.8889], ["Ta", 0.838, 0.6161, 0.5493], ["O", 0.5774, 0.1787, 0.876], ["O", 0.5529, 0.5612, 0.8799], ["O", 0.8051, 0.0638, 0.632], ["Al", 0.3948, 0.0537, 0.7967], ["O", 0.9978, 0.9219, 0.6399], ["O", 0.6954, 0.6831, 0.5814], ["Ta", 0.0907, 0.5433, 0.6379], ["O", 0.0987, 0.7617, 0.7592], ["O", 0.3477, 0.5504, 0.8549], ["O", 0.9865, 0.4419, 0.6128], ["O", 0.7275, 0.2451, 0.8023], ["O", 0.2591, 0.6089, 0.7207], ["O", 0.9245, 0.3853, 0.8253], ["O", 0.1064, 0.5998, 0.8814], ["O", 0.0249, 0.667, 0.6697], ["O", 0.3947, 0.7558, 0.7463], ["Al", 0.5774, 0.1681, 0.5416], ["O", 0.205, 0.1296, 0.6867], ["Ta", 0.4444, 0.9379, 0.9063], ["Al", 0.4222, 0.633, 0.9051], ["O", 0.8725, 0.3653, 0.4759], ["Al", 0.3832, 0.3142, 0.776], ["O", 0.336, 0.3104, 0.8863], ["O", 0.9916, 0.0079, 0.9147], ["O", 0.5921, 0.1509, 0.6755], ["O", 0.7303, 0.7342, 0.9187], ["O", 0.4146, 0.2671, 0.7259], ["Al", 0.6605, 0.6014, 0.919], ["Al", 0.804, 0.4051, 0.93], ["O", 0.4873, 0.0759, 0.5117], ["O", 0.5314, 0.5217, 0.4976], ["O", 0.3316, 0.9986, 0.7514], ["O", 0.7861, 0.2621, 0.9132], ["Al", 0.451, 0.2278, 0.9066], ["O", 0.5184, 0.5878, 0.7852], ["O", 0.1113, 0.8405, 0.8735], ["Al", 0.2975, 0.9952, 0.6975], ["Al", 0.207, 0.811, 0.9178], ["Al", 0.0572, 0.3696, 0.7922], ["O", 0.5431, 0.1044, 0.7795], ["O", 0.7559, 0.6788, 0.5008], ["O", 0.5007, 0.3026, 0.5539]]}, "definitions": "The barrier for holes is the channel's valence edge less the insulator's, and that for electrons is the insulator's conduction edge less the channel's. By our own rule, the glass's valence edge passes over one filled level for every 20 anions, which in oxides usually puts it 0.2 to 0.7 eV under the highest, and with nitrogen can put it further. Its conduction edge passes over up to as many empty levels that are spread over fewer than ten atoms.", "run_times": ["r²SCAN and HSE06 on the channel's crystal in our DFT code (8 atoms): 44 s on 16 vCPUs (Intel Xeon).", "melt, quench and vibrations of the glass with PET-MAD, 6 runs (119 atoms): 1,177 to 2,408 s each on 4 vCPUs (AMD EPYC, Intel Xeon).", "r²SCAN relaxation of the glass in our DFT code, 6 runs (119 atoms): 113 to 443 s each on 16 vCPUs (AMD EPYC, Intel Xeon).", "levels of the glass in our DFT code, once with HSE06 and twice with dielectric-dependent PBE0, 6 runs (119 atoms): 193 to 352 s each on 16 vCPUs (AMD EPYC, Intel Xeon).", "melt and quench of the insulator on the channel with PET-MAD, 10 runs (239 atoms): 634 to 2,091 s each on 16 vCPUs (AMD EPYC, Intel Xeon).", "r²SCAN relaxation of the stack in our DFT code, 10 runs (239 atoms): 152 to 1,148 s each on 16 vCPUs (AMD EPYC, Intel Xeon)."]}